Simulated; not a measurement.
{"material": "amorphous SiO₂/largely crystalline HfO₂ with an oxide layer of 50% Mg and 50% V, at 3.6×10¹⁴ cations/cm²", "family": "thinner and thicker dipole layers between amorphous silica and largely crystalline hafnia", "design": {"dopant": "V", "codopant": "Mg", "share": 50, "cations": 4}, "added_cations_1e14_per_cm2": {"Mg": 1.81, "V": 1.81}, "method": "Learned potentials made this structure. NEP89 quenched the two films, and PET-MAD relaxed them, and then, with every mass set to 25 u, melted the middle of the stack at 5000 K, held it at 3200 K for 4.5 ps, cooled it to 1400 K in 9 ps and then to 100 K, and relaxed it. r²SCAN at 500 eV (PAW, Γ point, dipole correction) then relaxed it for up to 12 steps, towards 0.12 eV/Å. Atoms tagged 0 stayed where the potentials put them, and those tagged 2 moved as one body. The undoped stacks' and crystalline oxides' values were calculated beforehand in the DFT code, with the same PAW files. A threshold shift is the vacuum step of a blank, which is the same stack with a layer of HfO₂, less this stack's. The blank's layer has as many cations as this one. What HSE06 adds to the blank is taken from a blank with eight. No cell was tested for whether bonds still join the silica to the hafnia.", "check_against_measurements": "At this dose the method failed its check. With La, Al and Y, mean shifts from the blank were 0.165 V off, where predicting no shift gives 0.166, though the three came out in the measured order. From the stack with no layer, which wasn't the check's zero, they were 0.05 V off. The measured values were interpolated or scaled from other doses, and the other elements and quantities are unchecked at this one. Measured with Mg alone, in other stacks: −0.2 V (Ritzenthaler et al., ICICDT 2015) and −0.5 V (Sato et al., VLSI Symposium 2008), both at unknown doses. No measured shift was compared for V.", "limits": "There is no silicon channel, gate metal or fixed charge, and the layer was put at the interface by hand. The potentials have no explicit long-range electrostatics. PET-MAD's energies favour large dipoles more than r²SCAN's do, so it probably exaggerates differences between layers. The slab's free faces can set its gap. The melt's height is fixed by an assumed volume for each oxide, which the added thickness mostly repeats.", "note": "This is one small glass. Its step scatters from glass to glass by 0.6 to 1.2 V, depending on the layer, so only the mean of many is a prediction. A state's shares are as the DFT code divides it among the atoms, and another division would give other shares.", "zero_of_the_shifts": "The blank only adds HfO₂ to HfO₂, which should shift nothing, yet its vacuum step lies 0.21 ± 0.05 V from that of the stack with no layer, for an unknown cause. So the zero of these shifts is unsure by about that much, and those from the blank were mostly more negative than the measured ones. This layer's mean shift is negative from the blank and positive from the stack with no layer, so the calculation doesn't show which way it moves a threshold.", "threshold_shift_of_all_cells_V": {"mean": -0.188, "standard_error": 0.069, "cells": 125, "mean_from_the_stack_with_no_layer": 0.022}, "r2SCAN": {"vacuum_step_hafnia_less_silica_eV": -0.973, "slab_gap_eV": 2.16, "highest_filled_state_shares": {"O": 0.95, "Si": 0.0, "Hf": 0.05, "V": 0.01, "Mg": 0.0}, "lowest_empty_state_shares": {"O": 0.25, "Si": 0.01, "Hf": 0.02, "V": 0.72, "Mg": 0.0}, "threshold_shift_V": -0.276, "largest_force_left_eV_per_angstrom": 0.105, "dopants": {"Mg": {"effective_coordination_number": 4.77, "oxygen_bond_angstrom": 2.008, "share_of_its_oxygens_on_Si": 0.64, "share_of_its_oxygens_on_Hf": 0.55}, "V": {"effective_coordination_number": 3.44, "oxygen_bond_angstrom": 1.714, "share_of_its_oxygens_on_Si": 0.12, "share_of_its_oxygens_on_Hf": 0.75}}, "Si_O_Si_bridges": 45, "oxygens_on_one_Si": 7, "O_O_bonds": 0}, "structure_from_the_learned_potentials": {"cell_angstrom": [10.5, 10.5, 28.0], "elements": "O O O O O O O O O O Si O O Si O Si O Si Si Si O O Si O Si Si O O O O O O O O O Si Si Si Si O O O O Si Si Si Si O O O O O O Si O Si Si Si O Si Si O O O Si O O O O O O O Hf O O Hf O O O Hf Hf O Hf O Hf Hf Hf Hf O Hf O O Hf O O O Hf Hf Hf O O O O O O O O O O O O Hf Hf O Hf Hf O O O Hf O O Hf O O O O O Hf O O O O O O Hf O O Hf O O O O Hf V V O Mg O Mg O O O O O", "tags": "00000010100110011001011100111000000101111111001101010010101110101011111111121122221111221121212211222221111222121122121111112121212212212211222211111111111", "positions_angstrom": [[5.554, 1.892, 6.324], [6.562, 4.452, 5.816], [10.26, 9.547, 7.762], [0.335, 1.472, 8.88], [4.855, 10.169, 7.689], [3.696, 0.195, 5.348], [9.345, 4.071, 11.835], [0.95, 10.071, 5.435], [1.154, 8.437, 12.467], [6.982, 8.707, 7.79], [5.445, 3.518, 6.618], [1.846, 9.8, 14.924], [4.893, 0.528, 11.789], [2.313, 3.588, 6.252], [0.058, 5.784, 8.027], [3.716, 6.714, 9.574], [4.34, 4.113, 15.121], [0.138, 5.9, 6.413], [1.889, 1.726, 8.484], [4.198, 7.148, 12.604], [4.656, 7.613, 8.594], [2.245, 6.802, 8.888], [1.08, 6.844, 12.28], [7.959, 3.628, 9.627], [2.177, 0.62, 5.808], [10.296, 10.442, 9.09], [6.736, 3.765, 11.939], [1.752, 0.501, 12.561], [8.28, 1.721, 11.508], [8.821, 9.131, 5.731], [3.919, 3.954, 6.161], [5.776, 3.847, 8.208], [0.394, 7.495, 6.063], [2.238, 0.575, 7.417], [6.264, 9.827, 5.548], [5.752, 9.758, 11.614], [7.304, 8.705, 6.176], [2.01, 0.752, 14.236], [0.997, 5.88, 9.364], [10.42, 6.117, 13.212], [8.854, 10.374, 9.817], [6.495, 5.719, 10.227], [3.758, 7.474, 11.024], [2.881, 3.846, 10.336], [7.601, 5.665, 6.258], [6.919, 4.729, 9.012], [8.533, 0.155, 11.398], [5.343, 8.494, 12.661], [7.612, 5.646, 7.881], [3.878, 5.069, 9.757], [9.173, 5.46, 5.812], [9.804, 10.246, 12.293], [2.057, 3.175, 7.8], [10.387, 9.056, 6.219], [0.887, 9.878, 10.22], [5.102, 0.3, 6.204], [6.488, 5.367, 11.824], [5.566, 8.991, 8.554], [1.402, 4.416, 9.934], [0.799, 9.873, 11.846], [8.096, 3.244, 11.193], [7.103, 7.134, 5.721], [5.131, 5.813, 12.491], [1.957, 2.213, 5.386], [9.092, 5.169, 12.989], [1.336, 4.87, 5.902], [5.84, 9.323, 10.07], [7.781, 6.048, 12.58], [3.199, 3.538, 11.842], [0.509, 6.597, 10.766], [2.83, 2.148, 9.796], [7.315, 9.865, 12.03], [3.061, 5.648, 14.958], [10.021, 9.472, 17.075], [9.49, 1.924, 16.707], [1.206, 7.238, 21.12], [5.335, 9.935, 15.139], [5.006, 4.632, 18.556], [8.206, 5.872, 22.595], [9.956, 4.573, 22.224], [4.708, 1.989, 21.123], [4.708, 5.869, 22.592], [9.777, 5.83, 18.44], [8.231, 1.696, 19.11], [1.024, 2.959, 16.644], [4.765, 2.27, 15.28], [6.454, 9.821, 22.222], [6.459, 4.576, 22.222], [8.361, 7.299, 18.778], [6.416, 0.885, 18.591], [6.455, 8.349, 20.83], [1.462, 6.988, 15.251], [1.205, 1.987, 21.124], [1.179, 6.554, 18.83], [1.205, 8.678, 22.645], [8.204, 0.62, 22.599], [4.42, 8.158, 17.464], [9.67, 0.633, 18.223], [9.954, 9.823, 22.222], [2.957, 3.098, 20.838], [9.956, 3.099, 20.836], [8.203, 8.678, 22.642], [4.71, 3.429, 22.649], [2.57, 6.346, 12.862], [2.589, 9.185, 17.565], [4.489, 7.167, 19.058], [7.101, 4.919, 16.605], [4.703, 0.62, 22.594], [9.956, 8.348, 20.832], [2.956, 8.35, 20.832], [3.439, 1.653, 16.698], [8.206, 7.237, 21.117], [3.059, 5.448, 18.591], [7.742, 10.056, 17.805], [4.705, 7.237, 21.118], [2.957, 4.573, 22.225], [1.126, 1.292, 18.417], [1.207, 5.868, 22.593], [8.079, 4.542, 18.954], [8.167, 8.254, 16.982], [1.563, 4.375, 15.313], [9.713, 6.98, 16.617], [1.156, 8.584, 16.288], [3.447, 6.402, 16.825], [8.207, 3.43, 22.649], [6.574, 2.612, 17.412], [9.953, 5.82, 20.637], [6.122, 7.784, 16.464], [8.206, 1.986, 21.124], [4.641, 1.807, 19.089], [1.205, 3.427, 22.652], [2.948, 0.571, 20.638], [10.041, 4.378, 17.007], [2.956, 5.822, 20.638], [9.952, 0.571, 20.639], [3.153, 0.641, 18.346], [4.706, 8.677, 22.646], [6.453, 0.571, 20.638], [8.115, 3.241, 15.874], [4.949, 9.988, 18.157], [1.203, 0.618, 22.597], [6.458, 5.821, 20.635], [6.459, 3.1, 20.835], [2.954, 9.824, 22.223], [6.615, 4.304, 18.119], [5.949, 8.525, 14.661], [1.05, 1.753, 15.004], [10.499, 5.631, 15.369], [8.974, 4.488, 14.462], [3.423, 1.64, 11.924], [2.118, 3.851, 18.074], [7.625, 8.602, 14.79], [4.337, 7.292, 14.334], [3.499, 1.406, 14.003], [6.757, 2.308, 14.865]]}, "structure_after_r2SCAN": {"cell_angstrom": [10.5, 10.5, 28.0], "elements": "O O O O O O O O O O Si O O Si O Si O Si Si Si O O Si O Si Si O O O O O O O O O Si Si Si Si O O O O Si Si Si Si O O O O O O Si O Si Si Si O Si Si O O O Si O O O O O O O Hf O O Hf O O O Hf Hf O Hf O Hf Hf Hf Hf O Hf O O Hf O O O Hf Hf Hf O O O O O O O O O O O O Hf Hf O Hf Hf O O O Hf O O Hf O O O O O Hf O O O O O O Hf O O Hf O O O O Hf V V O Mg O Mg O O O O O", "tags": "00000010100110011001011100111000000101111111001101010010101110101011111111121122221111221121212211222221111222121122121111112121212212212211222211111111111", "positions_angstrom": [[5.554, 1.892, 6.324], [6.562, 4.452, 5.816], [10.26, 9.547, 7.762], [0.335, 1.472, 8.88], [4.855, 10.169, 7.689], [3.696, 0.195, 5.348], [9.347, 4.25, 11.792], [0.95, 10.071, 5.435], [1.21, 8.536, 12.448], [6.982, 8.707, 7.79], [5.445, 3.518, 6.618], [1.359, 10.122, 14.985], [4.46, 0.319, 11.749], [2.313, 3.588, 6.252], [0.058, 5.784, 8.027], [3.699, 6.708, 9.543], [3.897, 4.423, 15.183], [0.138, 5.9, 6.413], [1.889, 1.726, 8.484], [4.126, 7.142, 12.572], [4.656, 7.613, 8.594], [2.234, 6.82, 8.854], [0.976, 6.962, 12.221], [7.972, 3.648, 9.62], [2.177, 0.62, 5.808], [10.296, 10.442, 9.09], [6.779, 3.799, 11.934], [1.452, 0.688, 12.568], [8.536, 1.825, 11.518], [8.821, 9.131, 5.731], [3.919, 3.954, 6.161], [5.776, 3.847, 8.208], [0.394, 7.495, 6.063], [2.238, 0.575, 7.417], [6.264, 9.827, 5.548], [5.596, 9.783, 11.588], [7.304, 8.705, 6.176], [1.612, 1.034, 14.235], [0.984, 5.917, 9.356], [10.243, 6.346, 13.128], [8.819, 10.426, 9.791], [6.399, 5.7, 10.194], [3.709, 7.45, 11.001], [2.859, 3.864, 10.328], [7.601, 5.665, 6.258], [6.919, 4.729, 9.012], [8.462, 0.23, 11.364], [5.349, 8.457, 12.612], [7.612, 5.646, 7.881], [3.851, 5.066, 9.708], [9.173, 5.46, 5.812], [9.625, 10.057, 12.26], [2.057, 3.175, 7.8], [10.387, 9.056, 6.219], [0.843, 9.901, 10.242], [5.102, 0.3, 6.204], [6.397, 5.381, 11.793], [5.566, 8.991, 8.554], [1.382, 4.469, 9.963], [0.679, 9.926, 11.861], [8.162, 3.316, 11.188], [7.103, 7.134, 5.721], [5.048, 5.796, 12.506], [1.957, 2.213, 5.386], [8.972, 5.363, 12.89], [1.336, 4.87, 5.902], [5.848, 9.336, 10.065], [7.658, 6.197, 12.448], [3.2, 3.574, 11.831], [0.453, 6.702, 10.701], [2.794, 2.17, 9.804], [7.095, 10.238, 12.011], [2.618, 5.951, 14.937], [9.521, 9.796, 17.061], [9.008, 2.212, 16.618], [0.61, 7.544, 21.048], [5.044, 10.117, 14.905], [4.458, 5.012, 18.377], [7.61, 6.178, 22.523], [9.361, 4.879, 22.152], [4.113, 2.295, 21.051], [4.113, 6.175, 22.52], [9.238, 6.102, 18.379], [7.641, 2.059, 19.01], [0.607, 3.206, 16.574], [4.341, 2.616, 15.389], [5.859, 10.127, 22.15], [5.863, 4.882, 22.15], [7.819, 7.549, 18.715], [5.851, 1.19, 18.523], [5.859, 8.655, 20.758], [1.025, 7.313, 15.154], [0.61, 2.293, 21.052], [0.615, 6.9, 18.764], [0.609, 8.984, 22.573], [7.608, 0.926, 22.527], [3.931, 8.495, 17.377], [9.105, 0.971, 18.176], [9.358, 10.129, 22.151], [2.361, 3.404, 20.766], [9.361, 3.405, 20.764], [7.607, 8.984, 22.57], [4.114, 3.735, 22.577], [2.409, 6.358, 12.809], [2.051, 9.484, 17.568], [3.945, 7.559, 18.991], [6.591, 5.155, 16.381], [4.107, 0.926, 22.522], [9.361, 8.654, 20.76], [2.36, 8.656, 20.76], [2.705, 2.084, 16.684], [7.61, 7.543, 21.045], [2.486, 5.826, 18.522], [7.226, 10.342, 17.824], [4.11, 7.543, 21.046], [2.362, 4.879, 22.153], [0.56, 1.639, 18.431], [0.611, 6.174, 22.521], [7.436, 4.814, 18.789], [7.718, 8.577, 16.964], [1.141, 4.68, 15.311], [9.291, 7.296, 16.6], [0.641, 8.848, 16.292], [2.913, 6.8, 16.768], [7.611, 3.736, 22.577], [5.863, 2.857, 17.264], [9.358, 6.126, 20.565], [5.681, 8.068, 16.457], [7.611, 2.292, 21.052], [4.062, 2.084, 19.027], [0.61, 3.733, 22.58], [2.353, 0.877, 20.566], [9.543, 4.669, 16.953], [2.36, 6.128, 20.566], [9.356, 0.877, 20.567], [2.564, 0.951, 18.288], [4.11, 8.983, 22.574], [5.858, 0.877, 20.566], [7.718, 3.548, 15.71], [4.403, 10.406, 17.834], [0.607, 0.924, 22.525], [5.862, 6.127, 20.563], [5.863, 3.406, 20.763], [2.359, 10.13, 22.151], [6.026, 4.588, 17.897], [5.671, 8.676, 14.615], [0.599, 2.096, 14.848], [10.094, 5.931, 15.38], [8.721, 4.716, 14.365], [3.233, 1.675, 11.993], [1.567, 4.231, 18.048], [7.348, 8.77, 14.823], [4.089, 7.419, 14.254], [3.144, 1.629, 14.092], [6.288, 2.658, 14.772]]}, "run_times": ["melt and quench of 2 cells with the learned potential PET-MAD, 64 runs (155 atoms): 1,816 to 5,618 s each on 4 vCPUs (AMD EPYC, Intel Xeon).", "r²SCAN relaxation, 128 runs (155 atoms): 90 to 798 s each on 16 vCPUs (AMD EPYC, Intel Xeon).", "HSE06 single point, 4 runs (155 atoms): 434 to 780 s each on 16 vCPUs (AMD EPYC)."]}